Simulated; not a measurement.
{"formula": "NaAmW2O8", "space_group": "I-4", "property": "effective masses", "method": {"name": "r²SCAN without spin–orbit coupling or phonons, as the bare bands' conductivity masses, averaged over each edge's carriers at 300 K", "program": "The DFT code and BoltzTraP2 26.3.1"}, "notes": ["A carrier's mass is the harmonic mean over directions.", "The distance to the next band is the least at one k-point, among the states within 0.1 eV of the edge.", "A density-of-states mass is that of one band with both spins which would hold as many carriers.", "The moments are held in their order, which a real crystal may have lost at 300 K. Another order, even of nearly the same energy, can halve or double a heavy mass.", "Values are capped at 50 mₑ. A heavier mass is only rough, and the interpolation's noise can make it far too light.", "In reality an actinide's 5f bands are much changed by spin–orbit coupling and by correlation, which are left out, so the figures for any edge that is made of them are only a rough guide.", "Coordinates of k are in the reciprocal axes of the conventional cell.", "The remaining notes are on the crystal's structure and ground state.", "Nearly all the compounds of Am from which the hull is built are copies of like elements' compounds, so a missing competing phase is likelier than usual.", "A partly filled 5f shell has several states in r²SCAN, and a calculation can end in one that is up to 0.1 eV per atom above the lowest, with another gap and another ranking of the magnetic orders. In our tests against measurement, r²SCAN bound trivalent americium too weakly, by about 0.8 eV for each Am atom, and tetravalent by 0.4. So it can make americium divalent where it really isn't.", "The ground state's moments on americium are the spins alone, without the orbital moments that spin–orbit coupling brings. In trivalent americium, the usual kind, the orbital moment cancels the spin, so americium may really have no moment.", "r²SCAN puts the filled 5f levels of americium too high and the empty ones too low, so the real gap may be much wider than r²SCAN's, as it was by 1.5 to 2 eV in our tests of three dioxides.", "The ground state's two gaps alone don't show whether spin–orbit coupling has inverted the bands.", "With spin–orbit coupling a gap in r²SCAN is usually too narrow, unless the bands are inverted, so it needn't be nearer the real one than the gap without.", "r²SCAN can choose the wrong magnetic order, or give one to a crystal that really has none."], "caution": "Some of these results are doubtful; see the notes after them.", "structure": {"cell": {"a": 5.288, "c": 11.351}, "sites": [["Na", "2a", 0, 0, 0], ["Am", "2c", 0, 0.5, 0.25], ["W", "2b", 0, 0, 0.5], ["W", "2d", 0, 0.5, 0.75], ["O", "8g", 0.1489, 0.2367, 0.4113], ["O", "8g", 0.1577, 0.7387, 0.8343]], "relaxed_in": "r²SCAN", "starting_structure": "a guess, made by putting other elements into another crystal's structure, with its cell estimated from like compounds, by learned potentials and a fit to DFT's volumes"}, "values": {"electron_mass_mₑ": 21, "electron_masses_by_direction_mₑ": {"in the ab plane": 15, "along c": "over 50"}, "electron_density_of_states_mass_mₑ": 10, "effective_density_of_conduction_states_at_300_K_per_cm3": 8.1e+20, "conduction_bottom_at": "Γ", "distance_to_the_next_conduction_band_of_its_spin_eV": 1.83, "distance_to_the_conduction_bottom_of_the_other_spin_eV": 1.89, "hole_mass_mₑ": 42, "hole_masses_by_direction_mₑ": {"in the ab plane": 29, "along c": "over 50"}, "hole_density_of_states_mass_mₑ": 24, "effective_density_of_valence_states_at_300_K_per_cm3": 2.9e+21, "valence_top_at": "near k = (0.21, 0.36, 1)", "distance_to_the_next_valence_band_of_its_spin_eV": 0.0, "distance_to_the_valence_top_of_the_other_spin_eV": 1.84}, "ground_state": {"method": "r²SCAN", "program": "dft", "energy_above_hull_meV_per_atom": 0, "magnetic_order": "ferromagnetic", "kind_of_order_is_decided_in_this_method": false}, "notes_on_the_results": {"notes": ["Spin–orbit coupling, which is left out, takes much of r²SCAN's gap, so the real masses may be far from these, and even several times lighter.", "Electrons, whose edge lies at Γ: 15.2 mₑ in the ab plane and 71 along c, with a harmonic mean of 20.6. Their density-of-states mass, that of one band with both spins which would hold as many carriers as all their valleys do, is 10.1 mₑ. At the edge's own wavevector, the next band of its spin lies 1.87 eV higher. Among the states within 0.1 eV of the edge, that vertical distance falls to about 1.83 eV. The other spin's edge lies about 1.89 eV higher.", "Holes, whose edge lies at a point near k = (0.21, 0.36, 1): 28.7 mₑ in the ab plane and 470 along c, with a harmonic mean of 41.7. Their density-of-states mass, that of one band with both spins which would hold as many carriers as all their valleys do, is 23.8 mₑ. At the edge's own wavevector, the next band of its spin lies 0.09 eV lower. Among the states within 0.1 eV of the edge, that vertical distance falls to zero. The other spin's edge lies about 1.84 eV lower.", "The gap of these bands, 0.81 eV, is well under HSE06's, 3.52, so their edges may be other states than the real ones, or have other shapes.", "The remaining notes are on the crystal's structure and ground state.", "The magnetic order is undecided, since the lowest states are too close to rank with confidence."], "on_the_method": {"known_error": "We have no test on magnets or on bands as narrow as its electrons' and holes', whose masses depend strongly on the functional, and whose real carriers often hop as small polarons."}}, "run_times": {"this_property": ["r²SCAN single point with band energies, 4 runs (12 atoms, 256 k-points, spin-polarised): from 32 s (bands at 77 k-points) to 61 s (bands at 320 k-points) on 16 vCPUs (Intel Xeon), summing to 3.1 min.", "r²SCAN single point with band energies (12 atoms, 256 k-points, bands at 1 k-point, spin-polarised): 90 s on 4 vCPUs (Intel Xeon).", "BoltzTraP2, band interpolation and Boltzmann transport (12 atoms, 4 bands, 104 irreducible k-points): 6 s on 4 vCPUs (Intel Xeon).", "Together these used 56 vCPU-minutes."]}}